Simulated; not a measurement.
{"material": "amorphous SiO₂/largely crystalline HfO₂ with an oxide layer of 50% Cs and 50% Gd", "family": "dipole layers between amorphous silica and largely crystalline hafnia", "design": {"dopant": "Gd", "codopant": "Cs", "share": 50}, "added_cations_1e14_per_cm2": {"Cs": 3.63, "Gd": 3.63}, "method": "Learned potentials made this structure. NEP89 quenched the two films, and PET-MAD relaxed them, and then, with every mass set to 25 u, melted the middle of the stack at 5000 K, held it at 3200 K for 4.5 ps, cooled it to 1400 K in 9 ps and then to 100 K, and relaxed it. r²SCAN in VASP at 420 eV (PAW, Γ point, dipole correction) then relaxed it for up to 12 steps, towards 0.12 eV/Å. Atoms tagged 0 stayed where the potentials put them, and those tagged 2 moved as one body. A threshold shift is the vacuum step of a blank, which is the same stack with a layer of HfO₂, less this stack's. The learned potential is poor for open 4f shells, so it melted Y in place of Gd, and only the DFT relaxation tells the two apart. There Gd is trivalent, with its 4f electrons held in the core, so their levels are left out of the gap. Our DFT code has no PAW file of Eu, Gd or Yb with 4f in the core, so VASP calculated these cells. The undoped ones are our DFT code's.", "check_against_measurements": "This method missed its check: for six elements, differences between mean shifts were 0.32 V off, where 0.25 was allowed and predicting no change gives 0.44. That supports a large change's direction, and not its size. The other quantities are unchecked. No measured shift was compared for Cs. Measured with Gd alone, in other stacks: about −0.35 V from a cap of unknown dose, though +0.11 V without the gate's silicon overlayer (Caraveo-Frescas et al., Applied Physics Letters, 2012).", "limits": "There is no silicon channel, gate metal or fixed charge, and the layer was put at the interface by hand. The potentials have no explicit long-range electrostatics. PET-MAD's energies favour large dipoles more than r²SCAN's do, so it probably exaggerates differences between layers. The slab's free faces can set its gap. The melt's height is fixed by an assumed volume for each oxide, which the added thickness mostly repeats.", "note": "This is one small glass. Its step scatters from glass to glass by 0.6 to 1.2 V, depending on the layer, so only the mean of many is a prediction. A state's shares are of its weight inside VASP's PAW spheres, and another division would give other shares.", "zero_of_the_shifts": "The blank only adds HfO₂ to HfO₂, which should shift nothing, yet its vacuum step lies 0.26 ± 0.05 V from that of the stack with no layer, for an unknown cause. So the zero of these shifts is unsure by about that much, and those from the blank were mostly more negative than the measured ones.", "threshold_shift_of_all_cells_V": {"mean": -1.103, "standard_error": 0.09, "cells": 126, "mean_from_the_stack_with_no_layer": -0.842}, "r2SCAN": {"vacuum_step_hafnia_less_silica_eV": -0.445, "slab_gap_eV": 4.091, "highest_filled_state_shares": {"O": 0.98, "Si": 0.02, "Hf": 0.0, "Gd": 0.0, "Cs": 0.01}, "lowest_empty_state_shares": {"O": 0.14, "Si": 0.0, "Hf": 0.85, "Gd": 0.0, "Cs": 0.0}, "threshold_shift_V": -1.377, "largest_force_left_eV_per_angstrom": 0.038, "dopants": {"Cs": {"effective_coordination_number": 7.15, "oxygen_bond_angstrom": 3.182, "share_of_its_oxygens_on_Si": 0.77, "share_of_its_oxygens_on_Hf": 0.3}, "Gd": {"effective_coordination_number": 5.57, "oxygen_bond_angstrom": 2.262, "share_of_its_oxygens_on_Si": 0.35, "share_of_its_oxygens_on_Hf": 0.65}}, "Si_O_Si_bridges": 43, "oxygens_on_one_Si": 10, "O_O_bonds": 0}, "structure_from_the_learned_potentials": {"cell_angstrom": [10.5, 10.5, 30.0], "elements": "O O Si O O O O O O Si Si Si Si O O Si O Si O O O Si Si O O Si O O Si O O O O Si O Si Si O O Si O O O O O O O O Si O O O Si O O O O Si Si Si Si O Si Si O O O O O Si O O Hf O O Hf O Hf Hf O O O Hf Hf O O Hf O Hf O Hf O O O Hf O Hf O O O O O Hf O O O O O O O O O O O O O O O O Hf O O Hf Hf O O O Hf O O Hf Hf O O O Hf O O Hf Hf O Hf Hf Hf Gd Cs O Gd Cs Gd O O O Cs O Gd Cs O O O", "tags": "1100100101001000111011101110101010011110011010010110010101100001001110102121212121212111222222121111122122221112111121111112112222112222122121221111111111111111", "positions_angstrom": [[5.416, 1.838, 14.443], [4.288, 8.395, 9.957], [0.344, 5.976, 6.248], [9.718, 9.804, 5.436], [4.613, 2.706, 10.523], [4.152, 6.838, 7.934], [7.251, 0.693, 5.32], [8.133, 4.061, 11.226], [0.529, 8.757, 7.555], [7.008, 0.223, 11.328], [0.458, 9.596, 8.927], [3.5, 6.407, 6.508], [9.181, 6.602, 12.652], [6.832, 5.11, 6.798], [0.654, 3.058, 7.979], [5.507, 4.121, 6.666], [6.731, 10.359, 9.791], [9.573, 9.361, 11.474], [7.996, 5.69, 9.142], [6.113, 8.684, 7.94], [1.884, 2.235, 10.401], [4.659, 4.151, 9.661], [7.414, 5.329, 10.599], [4.323, 5.068, 6.051], [10.489, 0.112, 11.793], [2.7, 9.144, 13.794], [10.277, 5.43, 12.528], [5.189, 3.599, 8.174], [0.654, 2.093, 9.294], [5.562, 2.706, 5.794], [7.902, 6.559, 11.527], [8.28, 10.356, 7.524], [5.678, 0.256, 12.263], [6.818, 10.139, 8.207], [4.544, 0.043, 5.404], [4.694, 0.84, 13.423], [3.39, 1.759, 10.876], [4.084, 10.026, 14.156], [9.669, 9.16, 9.824], [5.759, 1.071, 5.957], [3.595, 9.379, 7.555], [8.468, 6.38, 14.073], [7.697, 1.638, 11.414], [9.48, 6.137, 7.177], [3.383, 1.592, 12.572], [8.721, 3.647, 7.528], [3.735, 7.748, 5.546], [1.714, 9.014, 9.802], [0.486, 8.895, 5.921], [9.83, 2.473, 10.092], [9.951, 7.999, 12.262], [1.92, 6.02, 6.725], [4.563, 8.34, 8.359], [7.77, 3.119, 14.983], [1.916, 9.595, 5.476], [3.269, 4.829, 9.836], [0.292, 7.362, 5.351], [3.081, 9.263, 10.611], [6.287, 2.888, 15.439], [8.717, 0.44, 6.052], [3.476, 9.358, 5.926], [0.119, 4.393, 5.769], [10.071, 3.192, 6.763], [8.91, 2.676, 11.406], [9.642, 1.796, 6.051], [0.574, 0.648, 8.551], [2.917, 8.872, 12.16], [3.555, 0.275, 10.324], [5.83, 5.062, 10.442], [8.234, 5.179, 7.665], [7.992, 9.577, 11.901], [5.866, 0.78, 7.554], [6.613, 5.974, 23.153], [3.183, 0.49, 20.957], [4.864, 7.088, 22.862], [8.354, 4.82, 20.451], [6.612, 4.602, 24.625], [6.453, 1.726, 19.041], [1.366, 3.311, 24.253], [1.361, 0.397, 18.787], [3.115, 4.602, 24.624], [4.865, 0.377, 18.825], [8.365, 8.561, 24.249], [4.403, 3.965, 17.29], [1.367, 9.816, 22.666], [0.468, 5.275, 15.729], [1.16, 4.504, 20.512], [4.545, 2.93, 19.348], [3.113, 5.974, 23.15], [3.114, 9.852, 24.625], [10.114, 0.728, 23.149], [10.114, 4.604, 24.626], [3.115, 2.161, 24.68], [6.615, 7.411, 24.678], [5.0, 9.706, 20.526], [1.366, 4.566, 22.669], [1.825, 6.806, 16.103], [0.979, 2.859, 14.806], [1.344, 5.252, 18.625], [8.327, 1.018, 18.915], [3.158, 5.339, 20.894], [8.363, 4.566, 22.67], [8.365, 3.31, 24.252], [10.17, 0.512, 21.015], [10.114, 2.163, 24.677], [3.114, 7.41, 24.675], [4.864, 1.839, 22.862], [10.114, 7.414, 24.677], [6.475, 0.726, 20.96], [9.797, 8.656, 19.549], [8.586, 5.842, 18.793], [8.363, 9.816, 22.665], [3.136, 7.524, 17.404], [2.971, 2.535, 17.284], [4.749, 5.446, 18.721], [6.509, 8.675, 19.914], [8.364, 7.09, 22.861], [6.579, 5.765, 21.051], [1.376, 7.325, 19.967], [10.286, 1.723, 19.269], [2.672, 7.674, 14.467], [6.885, 3.438, 20.01], [1.294, 3.622, 16.578], [6.614, 0.725, 23.152], [5.369, 4.24, 15.542], [6.061, 2.43, 17.06], [10.114, 9.854, 24.618], [1.366, 8.561, 24.249], [4.864, 9.812, 22.668], [1.366, 1.842, 22.862], [10.281, 6.926, 18.772], [3.048, 1.435, 19.116], [4.865, 4.564, 22.667], [6.615, 2.161, 24.678], [6.615, 9.852, 24.624], [4.865, 8.558, 24.251], [3.597, 8.356, 20.229], [8.364, 1.842, 22.861], [3.114, 0.725, 23.153], [3.106, 6.774, 19.184], [1.364, 7.091, 22.86], [5.091, 4.509, 20.536], [10.113, 5.976, 23.153], [4.865, 3.31, 24.251], [1.316, 9.434, 20.465], [2.884, 4.936, 12.928], [9.827, 3.399, 20.322], [0.974, 1.36, 13.248], [5.851, 7.582, 13.258], [9.503, 4.308, 14.332], [1.478, 10.049, 14.198], [10.389, 2.727, 17.58], [9.76, 2.667, 12.747], [6.676, 7.465, 17.211], [1.725, 2.701, 19.965], [8.275, 9.789, 20.439], [0.798, 5.987, 9.81], [10.094, 5.817, 21.037], [0.304, 7.62, 17.031], [2.941, 5.016, 16.396]]}, "structure_after_r2SCAN": {"cell_angstrom": [10.5, 10.5, 30.0], "elements": "O O Si O O O O O O Si Si Si Si O O Si O Si O O O Si Si O O Si O O Si O O O O Si O Si Si O O Si O O O O O O O O Si O O O Si O O O O Si Si Si Si O Si Si O O O O O Si O O Hf O O Hf O Hf Hf O O O Hf Hf O O Hf O Hf O Hf O O O Hf O Hf O O O O O Hf O O O O O O O O O O O O O O O O Hf O O Hf Hf O O O Hf O O Hf Hf O O O Hf O O Hf Hf O Hf Hf Hf Gd Cs O Gd Cs Gd O O O Cs O Gd Cs O O O", "tags": "1100100101001000111011101110101010011110011010010110010101100001001110102121212121212111222222121111122122221112111121111112112222112222122121221111111111111111", "positions_angstrom": [[5.368, 1.911, 14.397], [4.286, 8.423, 9.954], [0.344, 5.976, 6.248], [9.718, 9.804, 5.436], [4.587, 2.755, 10.522], [4.152, 6.838, 7.934], [7.251, 0.693, 5.32], [8.073, 4.087, 11.197], [0.529, 8.757, 7.555], [6.98, 0.233, 11.324], [0.458, 9.596, 8.927], [3.5, 6.407, 6.508], [9.127, 6.657, 12.598], [6.832, 5.11, 6.798], [0.654, 3.058, 7.979], [5.507, 4.121, 6.666], [6.719, 10.358, 9.788], [9.552, 9.396, 11.448], [7.986, 5.705, 9.131], [6.113, 8.684, 7.94], [1.846, 2.259, 10.407], [4.632, 4.177, 9.638], [7.368, 5.368, 10.58], [4.323, 5.068, 6.051], [10.472, 0.148, 11.745], [2.68, 9.227, 13.758], [10.192, 5.462, 12.432], [5.189, 3.599, 8.174], [0.62, 2.095, 9.297], [5.562, 2.706, 5.794], [7.827, 6.61, 11.503], [8.28, 10.356, 7.524], [5.64, 0.262, 12.242], [6.818, 10.139, 8.207], [4.544, 0.043, 5.404], [4.672, 0.88, 13.395], [3.368, 1.796, 10.848], [4.061, 10.088, 14.163], [9.65, 9.17, 9.8], [5.759, 1.071, 5.957], [3.595, 9.379, 7.555], [8.439, 6.466, 14.031], [7.637, 1.664, 11.398], [9.48, 6.137, 7.177], [3.372, 1.609, 12.533], [8.721, 3.647, 7.528], [3.735, 7.748, 5.546], [1.716, 9.03, 9.792], [0.486, 8.895, 5.921], [9.778, 2.473, 10.071], [9.939, 8.026, 12.208], [1.92, 6.02, 6.725], [4.563, 8.34, 8.359], [7.676, 3.232, 14.829], [1.916, 9.595, 5.476], [3.229, 4.838, 9.771], [0.292, 7.362, 5.351], [3.088, 9.326, 10.574], [6.2, 3.049, 15.319], [8.717, 0.44, 6.052], [3.476, 9.358, 5.926], [0.119, 4.393, 5.769], [10.071, 3.192, 6.763], [8.851, 2.702, 11.386], [9.642, 1.796, 6.051], [0.574, 0.648, 8.551], [2.913, 9.008, 12.128], [3.546, 0.335, 10.241], [5.787, 5.108, 10.404], [8.234, 5.179, 7.665], [7.98, 9.608, 11.904], [5.866, 0.78, 7.554], [6.599, 6.362, 22.98], [3.169, 0.869, 20.813], [4.85, 7.476, 22.689], [8.338, 5.177, 20.304], [6.598, 4.989, 24.452], [6.427, 2.09, 18.942], [1.352, 3.699, 24.08], [1.341, 0.785, 18.63], [3.101, 4.99, 24.45], [4.841, 0.75, 18.696], [8.35, 8.949, 24.076], [4.402, 4.271, 17.162], [1.353, 10.204, 22.493], [0.479, 5.474, 15.592], [1.144, 4.878, 20.357], [4.538, 3.295, 19.209], [3.099, 6.362, 22.977], [3.099, 10.239, 24.452], [10.1, 1.116, 22.976], [10.1, 4.992, 24.452], [3.1, 2.549, 24.506], [6.6, 7.799, 24.504], [4.963, 10.084, 20.382], [1.351, 4.953, 22.496], [1.772, 7.018, 16.013], [1.026, 3.027, 14.727], [1.315, 5.588, 18.46], [8.302, 1.407, 18.784], [3.158, 5.723, 20.728], [8.348, 4.954, 22.497], [8.35, 3.698, 24.079], [10.159, 0.902, 20.853], [10.1, 2.55, 24.504], [3.099, 7.798, 24.502], [4.85, 2.227, 22.689], [10.1, 7.802, 24.504], [6.44, 1.1, 20.808], [9.795, 8.989, 19.358], [8.557, 6.167, 18.635], [8.348, 10.203, 22.492], [3.095, 7.826, 17.245], [2.995, 2.835, 17.158], [4.75, 5.791, 18.556], [6.453, 9.031, 19.785], [8.349, 7.478, 22.688], [6.571, 6.133, 20.891], [1.373, 7.637, 19.789], [10.266, 2.099, 19.127], [2.671, 7.732, 14.354], [6.87, 3.819, 19.859], [1.316, 3.871, 16.467], [6.6, 1.113, 22.979], [5.273, 4.401, 15.338], [6.03, 2.726, 16.962], [10.099, 10.242, 24.445], [1.351, 8.949, 24.076], [4.85, 10.2, 22.495], [1.351, 2.23, 22.689], [10.256, 7.238, 18.633], [3.028, 1.795, 18.982], [4.851, 4.951, 22.494], [6.601, 2.549, 24.505], [6.6, 10.24, 24.451], [4.85, 8.946, 24.078], [3.566, 8.754, 20.013], [8.35, 2.23, 22.688], [3.1, 1.113, 22.98], [3.112, 7.129, 19.036], [1.35, 7.479, 22.687], [5.09, 4.887, 20.373], [10.099, 6.364, 22.98], [4.851, 3.698, 24.078], [1.316, 9.772, 20.298], [2.831, 4.986, 12.92], [9.828, 3.785, 20.157], [0.967, 1.436, 13.221], [5.775, 7.485, 13.346], [9.474, 4.384, 14.304], [1.44, 10.096, 14.191], [10.34, 3.058, 17.414], [9.699, 2.697, 12.729], [6.673, 7.869, 17.128], [1.719, 3.092, 19.788], [8.264, 10.13, 20.266], [0.781, 6.046, 9.803], [10.07, 6.194, 20.864], [0.237, 7.865, 16.867], [2.94, 5.288, 16.299]]}, "run_times": ["melt and quench of 2 cells with the learned potential PET-MAD, 64 runs (160 atoms): 2,176 to 5,678 s each on 4 vCPUs (AMD EPYC, Intel Xeon).", "r²SCAN relaxation in VASP, 126 runs (160 atoms): 1,190 to 7,216 s each on 16 vCPUs (AMD EPYC, Intel Xeon).", "HSE06 single point in VASP, 4 runs (160 atoms): 1,273 to 1,780 s each on 16 vCPUs (AMD EPYC, Intel Xeon)."]}